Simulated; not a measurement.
{"material": "amorphous SiO₂/largely crystalline HfO₂ with an oxide layer of 75% La and 25% Sn", "family": "dipole layers between amorphous silica and largely crystalline hafnia", "design": {"dopant": "Sn", "codopant": "La", "share": 75}, "added_cations_1e14_per_cm2": {"La": 5.44, "Sn": 1.81}, "method": "Learned potentials made this structure. NEP89 quenched the two films, and PET-MAD relaxed them, and then, with every mass set to 25 u, melted the middle of the stack at 5000 K, held it at 3200 K for 4.5 ps, cooled it to 1400 K in 9 ps and then to 100 K, and relaxed it. r²SCAN at 500 eV (PAW, Γ point, dipole correction) then relaxed it for up to 12 steps, towards 0.12 eV/Å. Atoms tagged 0 stayed where the potentials put them, and those tagged 2 moved as one body. The undoped stacks' and crystalline oxides' values were calculated beforehand in the DFT code, with the same PAW files. A threshold shift is the vacuum step of a blank, which is the same stack with a layer of HfO₂, less this stack's.", "check_against_measurements": "This method missed its check: for six elements, differences between mean shifts were 0.32 V off, where 0.25 was allowed and predicting no change gives 0.44. That supports a large change's direction, and not its size. The other quantities are unchecked. No measured shift was compared for Sn.", "limits": "There is no silicon channel, gate metal or fixed charge, and the layer was put at the interface by hand. The potentials have no explicit long-range electrostatics. PET-MAD's energies favour large dipoles more than r²SCAN's do, so it probably exaggerates differences between layers. The slab's free faces can set its gap. The melt's height is fixed by an assumed volume for each oxide, which the added thickness mostly repeats.", "note": "This is one small glass. Its step scatters from glass to glass by 0.6 to 1.2 V, depending on the layer, so only the mean of many is a prediction. A state's shares are as the DFT code divides it among the atoms, and another division would give other shares.", "zero_of_the_shifts": "The blank only adds HfO₂ to HfO₂, which should shift nothing, yet its vacuum step lies 0.26 ± 0.05 V from that of the stack with no layer, for an unknown cause. So the zero of these shifts is unsure by about that much, and those from the blank were mostly more negative than the measured ones.", "threshold_shift_of_all_cells_V": {"mean": -0.511, "standard_error": 0.065, "cells": 123, "mean_from_the_stack_with_no_layer": -0.237}, "r2SCAN": {"vacuum_step_hafnia_less_silica_eV": -0.3, "slab_gap_eV": 2.887, "highest_filled_state_shares": {"O": 0.94, "Si": 0.0, "Hf": 0.05, "La": 0.01, "Sn": 0.0}, "lowest_empty_state_shares": {"O": 0.56, "Si": 0.03, "Hf": 0.06, "La": 0.05, "Sn": 0.3}, "threshold_shift_V": -1.49, "largest_force_left_eV_per_angstrom": 0.102, "dopants": {"La": {"effective_coordination_number": 5.72, "oxygen_bond_angstrom": 2.467, "share_of_its_oxygens_on_Si": 0.5, "share_of_its_oxygens_on_Hf": 0.53}, "Sn": {"effective_coordination_number": 5.07, "oxygen_bond_angstrom": 2.046, "share_of_its_oxygens_on_Si": 0.5, "share_of_its_oxygens_on_Hf": 0.5}}, "Si_O_Si_bridges": 38, "oxygens_on_one_Si": 20, "O_O_bonds": 0}, "structure_from_the_learned_potentials": {"cell_angstrom": [10.5, 10.5, 29.0], "elements": "O O Si O Si O Si O O O O Si O Si O O Si O O O O O O Si O O O O Si O O O Si Si Si O O Si O O Si O Si O O Si Si O O Si O Si Si O Si Si O O O O O O O O O O O Si O O Si Si Hf O O Hf O Hf Hf O O O O O O Hf O Hf O O O O O Hf Hf O Hf Hf O O Hf Hf O O Hf Hf Hf O O Hf O Hf O O O O O O Hf Hf O O O Hf O Hf O O O O O O O O O O O O Hf O O O Hf Hf O O O O O O La O La Sn O O La La La O O Sn O La O", "tags": "111000110001001010101111110011110111101001001100010100001011100110110101222222112212222211212222122111211211212111222212121211211121111121121121111111111111111111111", "positions_angstrom": [[7.124, 3.833, 10.437], [4.761, 4.382, 9.55], [2.358, 7.085, 10.598], [10.055, 2.446, 8.826], [4.059, 4.326, 5.876], [10.076, 6.903, 7.668], [0.979, 7.791, 18.24], [9.671, 0.115, 12.594], [9.13, 8.247, 5.79], [6.52, 6.773, 7.631], [8.006, 0.011, 5.722], [4.58, 9.125, 10.657], [5.602, 4.932, 5.811], [1.937, 6.441, 5.569], [1.081, 7.401, 9.622], [5.473, 0.71, 6.459], [9.517, 4.346, 16.136], [7.048, 4.171, 7.863], [8.064, 6.157, 11.518], [9.766, 10.467, 7.575], [8.868, 0.406, 10.069], [5.671, 8.142, 9.898], [4.542, 10.43, 9.707], [4.103, 1.348, 9.114], [5.523, 2.141, 8.92], [10.085, 7.858, 11.648], [3.003, 5.303, 5.03], [2.064, 6.485, 7.194], [8.358, 0.057, 11.578], [8.444, 3.697, 12.611], [1.748, 4.133, 9.203], [6.934, 9.121, 16.111], [3.913, 1.186, 6.303], [8.606, 7.635, 11.039], [6.134, 3.64, 9.117], [7.231, 1.021, 12.152], [2.179, 6.405, 12.024], [9.46, 9.825, 6.085], [1.164, 8.986, 19.353], [7.665, 1.368, 7.916], [1.809, 9.397, 5.826], [8.215, 7.75, 9.469], [6.841, 5.403, 6.808], [6.835, 9.361, 7.835], [7.799, 8.953, 11.722], [0.41, 3.446, 9.854], [6.793, 7.977, 8.69], [0.389, 10.054, 5.301], [3.007, 0.001, 5.593], [4.605, 2.38, 15.322], [3.948, 2.685, 5.584], [3.269, 4.77, 8.922], [1.074, 7.456, 8.029], [0.328, 6.162, 5.264], [9.141, 1.09, 8.591], [9.542, 6.713, 6.142], [3.391, 3.447, 12.445], [3.537, 4.511, 7.357], [3.421, 3.468, 15.436], [9.262, 2.714, 16.198], [3.271, 6.23, 9.565], [3.166, 1.264, 7.748], [1.465, 8.93, 7.389], [0.957, 2.763, 11.259], [3.099, 8.521, 10.688], [2.218, 7.992, 5.064], [2.369, 0.872, 12.255], [8.432, 4.563, 11.257], [8.254, 5.712, 6.028], [3.247, 2.157, 10.183], [6.946, 0.243, 6.965], [2.535, 2.351, 11.623], [9.809, 8.771, 23.532], [2.806, 2.274, 21.963], [8.055, 4.678, 23.959], [8.058, 0.864, 22.444], [9.804, 2.276, 21.96], [4.556, 0.864, 22.447], [6.316, 4.802, 16.532], [9.975, 0.013, 15.424], [2.806, 7.522, 21.947], [1.057, 9.916, 23.964], [6.258, 0.315, 18.37], [8.06, 9.92, 23.965], [9.808, 4.995, 22.144], [6.308, 8.773, 23.536], [6.306, 10.249, 22.155], [1.059, 6.11, 22.427], [4.871, 3.39, 20.173], [1.717, 9.041, 14.075], [4.554, 9.92, 23.97], [8.142, 5.837, 20.41], [9.812, 7.522, 21.944], [2.808, 3.527, 23.545], [6.307, 3.531, 23.54], [8.055, 2.234, 23.916], [1.47, 10.22, 16.265], [9.806, 3.528, 23.542], [9.809, 10.249, 22.148], [8.088, 0.231, 20.389], [5.032, 1.971, 18.772], [8.95, 9.129, 16.371], [4.559, 2.232, 23.92], [5.114, 8.474, 18.513], [6.32, 9.567, 19.976], [1.058, 0.863, 22.442], [2.749, 4.085, 20.122], [4.83, 9.463, 12.26], [1.057, 7.474, 23.903], [9.472, 8.992, 20.058], [1.058, 4.672, 23.96], [4.265, 6.512, 18.325], [5.941, 3.324, 15.043], [4.457, 0.373, 20.215], [6.307, 4.996, 22.139], [8.06, 7.48, 23.898], [6.303, 2.275, 21.96], [2.809, 4.992, 22.146], [2.415, 0.195, 19.37], [8.058, 6.113, 22.425], [0.836, 3.437, 19.44], [4.559, 4.676, 23.961], [8.392, 3.604, 19.521], [2.807, 8.771, 23.535], [0.861, 0.79, 20.376], [6.6, 4.592, 19.836], [1.053, 2.229, 23.917], [10.197, 4.812, 17.546], [6.245, 3.354, 17.943], [1.032, 0.987, 17.695], [6.309, 7.525, 21.946], [3.037, 2.105, 18.857], [1.247, 5.649, 20.393], [5.283, 6.205, 13.436], [3.214, 4.66, 18.289], [6.317, 5.835, 18.32], [4.561, 7.479, 23.898], [2.019, 1.068, 14.949], [9.946, 5.112, 19.59], [2.807, 10.247, 22.151], [9.241, 9.849, 18.217], [4.732, 1.413, 16.637], [4.558, 6.111, 22.425], [5.139, 9.768, 16.916], [8.156, 5.206, 15.878], [10.111, 7.156, 18.906], [3.093, 9.932, 17.492], [0.263, 4.311, 15.038], [4.472, 5.904, 20.265], [4.68, 1.421, 13.989], [10.178, 2.142, 14.094], [7.729, 8.264, 19.771], [9.55, 1.731, 19.018], [3.357, 10.369, 13.634], [4.785, 6.062, 16.311], [4.409, 9.306, 15.015], [1.742, 3.308, 17.079], [6.29, 8.095, 13.839], [3.267, 5.48, 13.844], [0.457, 8.401, 16.771], [8.949, 8.155, 14.487], [10.387, 8.865, 13.341], [2.368, 7.095, 17.94], [6.074, 2.893, 12.622], [9.769, 4.512, 10.338]]}, "structure_after_r2SCAN": {"cell_angstrom": [10.5, 10.5, 29.0], "elements": "O O Si O Si O Si O O O O Si O Si O O Si O O O O O O Si O O O O Si O O O Si Si Si O O Si O O Si O Si O O Si Si O O Si O Si Si O Si Si O O O O O O O O O O O Si O O Si Si Hf O O Hf O Hf Hf O O O O O O Hf O Hf O O O O O Hf Hf O Hf Hf O O Hf Hf O O Hf Hf Hf O O Hf O Hf O O O O O O Hf Hf O O O Hf O Hf O O O O O O O O O O O O Hf O O O Hf Hf O O O O O O La O La Sn O O La La La O O Sn O La O", "tags": "111000110001001010101111110011110111101001001100010100001011100110110101222222112212222211212222122111211211212111222212121211211121111121121121111111111111111111111", "positions_angstrom": [[7.118, 3.87, 10.396], [4.748, 4.38, 9.56], [2.34, 7.111, 10.564], [10.055, 2.446, 8.826], [4.059, 4.326, 5.876], [10.076, 6.903, 7.668], [0.796, 7.534, 17.937], [9.52, 0.098, 12.481], [9.13, 8.247, 5.79], [6.52, 6.773, 7.631], [8.006, 0.011, 5.722], [4.551, 9.092, 10.559], [5.602, 4.932, 5.811], [1.937, 6.441, 5.569], [1.038, 7.354, 9.613], [5.473, 0.71, 6.459], [9.437, 4.242, 15.842], [7.048, 4.171, 7.863], [8.037, 6.166, 11.49], [9.766, 10.467, 7.575], [8.833, 0.364, 10.012], [5.639, 8.089, 9.847], [4.61, 10.434, 9.663], [4.118, 1.341, 9.097], [5.515, 2.162, 8.889], [10.049, 7.903, 11.584], [3.003, 5.303, 5.03], [2.064, 6.485, 7.194], [8.214, 0.04, 11.48], [8.437, 3.666, 12.537], [1.738, 4.125, 9.19], [6.773, 8.798, 15.898], [3.913, 1.186, 6.303], [8.584, 7.641, 10.997], [6.121, 3.654, 9.101], [7.087, 1.045, 11.961], [2.222, 6.493, 12.016], [9.46, 9.825, 6.085], [1.004, 8.737, 19.034], [7.665, 1.368, 7.916], [1.809, 9.397, 5.826], [8.219, 7.731, 9.424], [6.841, 5.403, 6.808], [6.835, 9.361, 7.835], [7.699, 8.932, 11.63], [0.39, 3.462, 9.832], [6.793, 7.977, 8.69], [0.389, 10.054, 5.301], [3.007, 0.001, 5.593], [4.496, 2.174, 15.119], [3.948, 2.685, 5.584], [3.259, 4.767, 8.924], [1.074, 7.456, 8.029], [0.328, 6.162, 5.264], [9.141, 1.09, 8.591], [9.542, 6.713, 6.142], [3.281, 3.377, 12.4], [3.537, 4.511, 7.357], [3.361, 3.307, 15.269], [9.234, 2.593, 15.904], [3.254, 6.224, 9.556], [3.166, 1.264, 7.748], [1.465, 8.93, 7.389], [0.903, 2.732, 11.222], [3.039, 8.572, 10.489], [2.218, 7.992, 5.064], [2.263, 0.771, 12.119], [8.417, 4.579, 11.219], [8.254, 5.712, 6.028], [3.248, 2.134, 10.16], [6.946, 0.243, 6.965], [2.47, 2.269, 11.568], [9.612, 8.549, 23.201], [2.608, 2.052, 21.632], [7.857, 4.456, 23.628], [7.861, 0.641, 22.113], [9.606, 2.054, 21.63], [4.359, 0.641, 22.116], [6.178, 4.641, 16.257], [9.841, -0.28, 15.11], [2.608, 7.299, 21.616], [0.86, 9.693, 23.633], [6.101, 0.091, 18.1], [7.863, 9.698, 23.634], [9.61, 4.772, 21.813], [6.111, 8.55, 23.205], [6.109, 10.026, 21.824], [0.862, 5.887, 22.096], [4.665, 3.179, 19.885], [1.603, 8.965, 13.915], [4.357, 9.697, 23.639], [7.937, 5.629, 20.082], [9.615, 7.3, 21.613], [2.61, 3.305, 23.214], [6.109, 3.308, 23.209], [7.858, 2.012, 23.585], [1.353, 9.986, 16.003], [9.608, 3.306, 23.212], [9.611, 10.026, 21.818], [7.914, 0.064, 20.072], [4.853, 1.756, 18.5], [8.79, 8.862, 16.151], [4.361, 2.01, 23.589], [4.955, 8.23, 18.267], [6.172, 9.324, 19.703], [0.86, 0.64, 22.112], [2.551, 3.857, 19.812], [4.767, 9.311, 12.165], [0.86, 7.251, 23.572], [9.373, 8.854, 19.784], [0.86, 4.45, 23.63], [4.077, 6.292, 18.036], [5.866, 3.08, 14.885], [4.269, 0.159, 19.913], [6.11, 4.773, 21.808], [7.863, 7.257, 23.567], [6.105, 2.052, 21.629], [2.612, 4.77, 21.816], [2.235, -0.03, 19.082], [7.861, 5.89, 22.094], [0.64, 3.212, 19.138], [4.361, 4.454, 23.63], [8.199, 3.431, 19.138], [2.61, 8.548, 23.204], [0.606, 0.473, 20.051], [6.399, 4.391, 19.528], [0.856, 2.007, 23.586], [10.106, 4.684, 17.249], [6.031, 3.176, 17.661], [0.857, 0.739, 17.418], [6.112, 7.303, 21.615], [2.85, 1.884, 18.576], [1.066, 5.45, 20.059], [5.325, 5.766, 13.285], [3.036, 4.44, 17.988], [6.14, 5.652, 18.02], [4.364, 7.256, 23.567], [1.936, 0.948, 14.815], [9.753, 4.921, 19.284], [2.61, 10.024, 21.82], [9.099, 9.673, 17.919], [4.576, 1.169, 16.392], [4.36, 5.889, 22.095], [5.004, 9.525, 16.688], [8.031, 5.035, 15.614], [9.909, 6.953, 18.602], [2.951, 9.697, 17.248], [0.179, 4.246, 14.744], [4.298, 5.699, 19.953], [4.57, 1.276, 13.753], [10.093, 2.098, 13.783], [7.627, 8.095, 19.522], [9.355, 1.542, 18.706], [3.273, 10.222, 13.46], [4.622, 5.898, 16.001], [4.281, 9.08, 14.794], [1.575, 3.023, 16.789], [6.216, 7.776, 13.661], [3.171, 5.356, 13.83], [0.29, 8.144, 16.468], [8.755, 7.933, 14.244], [10.222, 8.878, 13.308], [2.197, 6.872, 17.618], [5.956, 2.96, 12.511], [9.764, 4.542, 10.308]]}, "run_times": ["melt and quench of 2 cells with the learned potential PET-MAD, 64 runs (165 atoms): 2,073 to 5,273 s each on 4 vCPUs (AMD EPYC, Intel Xeon).", "r²SCAN relaxation, 128 runs (165 atoms): 131 to 2,076 s each on 16 vCPUs (AMD EPYC, Intel Xeon).", "HSE06 single point, 4 runs (165 atoms): 405 to 463 s each on 16 vCPUs (AMD EPYC)."]}